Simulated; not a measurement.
{"formula": "ScMg2Ag", "space_group": "Cmcm", "property": "electric field gradients and quadrupole couplings", "method": {"name": "r²SCAN", "program": "dft", "known_error": "In our tests on 74 crystals, 83 quadrupole couplings of various elements lay typically 10% from the measured ones, and within 25% four times in five, though small ones can be far off."}, "notes": ["The gradients are for atoms at rest. Vzz is the tensor's principal value of largest size. A coupling is the size of eQVzz/h, for the isotope's tabulated quadrupole moment Q (Stone, IAEA, INDC(NDS)-0833, 2021)."], "caution": "Some of these results are doubtful; see the notes after them.", "structure": {"cell": {"a": 3.533, "b": 10.863, "c": 8.846}, "sites": [["Sc", "4c", 0, 0.0503, 0.25], ["Mg", "8f", 0, 0.3637, 0.0416], ["Ag", "4c", 0, 0.7599, 0.25]], "relaxed_in": "r²SCAN", "starting_structure": "a calculated one from the Alexandria database"}, "values": {"sites": {"Sc": {"Vzz_1e21_V_per_m2": 2.48, "asymmetry": 0.75, "Vzz_axis": "along c", "isotope": "45Sc", "quadrupole_coupling_size_MHz": 13.2, "highest_NQR_line_MHz": 2.66}, "Mg": {"Vzz_1e21_V_per_m2": -0.69, "asymmetry": 0.29, "isotope": "25Mg", "quadrupole_coupling_size_MHz": 3.33, "highest_NQR_line_MHz": 0.984}, "Ag": {"Vzz_1e21_V_per_m2": 7.01, "asymmetry": 0.3}}}, "ground_state": {"method": "r²SCAN", "program": "dft", "energy_above_hull_meV_per_atom": 12, "magnetic_order": "none"}, "notes_on_the_results": {"notes": ["At Mg and Ag, a coarser mesh of k-points may change the gradient by up to a quarter, or by 0.04 × 10²¹ V/m² where it is small."]}, "run_times": {"this_property": ["r²SCAN single point with electric field gradients, 2 runs (8 atoms): 9 s (1,080 k-points) and 10 s (2,304 k-points) on 16 vCPUs."]}}